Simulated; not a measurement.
{"formula": "P2S7", "space_group": "P2_1/c", "property": "point defect", "of": {"defect": "interstitial H"}, "method": {"name": "HSE06 supercell at one k-point, with the atoms held where r²SCAN+rVV10 left them after a search in PBEsol, and corrected for its size", "program": "VASP 6.6.1, with our DFT code for the band gap and the permittivities, and pydefect 0.10.1 for the correction"}, "notes": ["Charges from +1 to −1 were calculated, in a supercell of 72 atoms whose images lie 12.6 Å apart. There, at one mean-value k-point, away from Γ, VASP relaxed 13 defect structures with PBEsol, and then, with r²SCAN+rVV10, the best at each charge that the defect held. A relaxation stops, often at its first step in the second functional, once it is predicted to gain under 4 meV more in the first or 8 meV in the second, and that gain is counted. One that runs out of steps may have up to 50 meV left. The size correction (after Kumagai and Oba) uses a static permittivity of 4.6 to 6.9 by axis.", "Only its likeliest places were calculated, so a lower one may have been missed. Only the nearest neighbours are listed, so longer bonds may be left out.", "The remaining notes are on the crystal's structure and ground state.", "The gap in r²SCAN+rVV10 is typically 20 to 30% too narrow, by our tests."], "caution": "Some of these results are doubtful; see the notes after them.", "structure": {"cell": {"a": 6.506, "b": 10.755, "c": 12.64, "beta": 93.64}, "sites": [["P", "4e", 0.02, 0.1824, 0.1005], ["P", "4e", 0.3432, 0.7059, 0.8197], ["S", "4e", 0.0325, 0.6461, 0.8224], ["S", "4e", 0.0766, 0.2204, 0.9414], ["S", "4e", 0.1533, 0.6571, 0.1058], ["S", "4e", 0.2336, 0.0708, 0.1548], ["S", "4e", 0.2875, 0.6205, 0.3942], ["S", "4e", 0.404, 0.7404, 0.6605], ["S", "4e", 0.4476, 0.0969, 0.6187]], "relaxed_in": "r²SCAN+rVV10", "starting_structure": "a calculated one from the Materials Project"}, "values": {"host_band_gap_eV": 2.96, "stable_charges": [1, -1], "transition_levels": [{"charges": "+1/-1", "above_valence_band_eV": 1.63, "below_conduction_band_eV": 1.33}]}, "ground_state": {"method": "r²SCAN+rVV10", "program": "our DFT code", "energy_above_hull_meV_per_atom": 0, "magnetic_order": "none"}, "notes_on_the_results": {"notes": ["VASP then ran HSE06 on three of the defect's structures and on the perfect cell, with the atoms held. Those are the states that were stable in r²SCAN or might become so, and the hybrid hasn't tested any other charge. The valence-band top is the perfect cell's highest level, moved by r²SCAN's step from its k-point to the true top, and the gap of 3.0 eV is HSE06's by our DFT code.", "As the Fermi level rises through the gap, the defect's charge goes from +1 to −1. (+1/−1) lies 1.63 eV above the valence-band top and 1.33 eV below the conduction-band bottom. It takes more than one electron at once (negative U), and there the charge 0 lies 0.28 eV higher.", "Counting from the valence-band top, the study from r²SCAN+rVV10's energies, in the same gap, has (+1/−1) at 1.48 eV.", "At a charge of +1, it has 1 S at 1.37 Å. At a charge of −1, it has 1 S at 1.37 Å, and one S atom has moved 1.2 Å towards it.", "HSE06 often makes so wide a gap too narrow, by a few tenths of an eV or, in the widest, by over 2 eV, so levels may lie further from one edge or both than is given, and one just inside the true gap may be missed."], "on_the_method": {"known_error": "This sort of defect wasn't checked systematically, but donors' levels deeper than 0.1 eV were 0.3 eV from measured ones on average, and anion vacancies' 0.5 eV."}}, "run_times": {"this_property": ["Our DFT code, r²SCAN single point (36 atoms, 12 k-points): 14 s on 4 vCPUs (AMD EPYC).", "Our DFT code, r²SCAN single point (36 atoms, 54 k-points): 11 s on 16 vCPUs (AMD EPYC).", "Our DFT code, r²SCAN single point with band energies, 3 runs (36 atoms, 12 k-points): from 10 s (bands at 9 k-points) to 25 s (bands at 61 k-points) on 16 vCPUs (AMD EPYC), summing to 51 s.", "Our DFT code, HSE06 single point with band energies (36 atoms, 8 k-points, bands at 2 k-points): 2.9 min on 32 vCPUs (AMD EPYC).", "Our DFT code, r²SCAN single point with band energies (36 atoms, 24 k-points, bands at 4 k-points): 12 s on 16 vCPUs (AMD EPYC).", "Our DFT code, r²SCAN DFPT Γ-point phonons, permittivity and Born charges with their ground state (36 atoms, 24 k-points, further k-points of its own for the field's response): 3.0 min on 16 vCPUs (AMD EPYC).", "pydefect, finite-size charge corrections, 15 runs: 3 s each on 4 vCPUs (AMD EPYC), summing to 45 s.", "Its runs, timed or not, include those on the perfect crystal, and the semilocal search for the defect's structures."]}}